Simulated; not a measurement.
{"formula": "Ti5Pt4Ga", "space_group": "P4/mmm", "property": "plasma frequency and Fermi velocity", "method": {"name": "r²SCAN", "program": "The DFT code and BoltzTraP2 26.3.1", "known_error": "In our tests on 28 metals, its plasma frequencies missed the measured ones by 13% in the median and were mostly too high, most of all in the magnets Fe and FeSn, at 1.7 and 2.6 times the measured."}, "notes": ["BoltzTraP2 interpolated the bands from 1300 irreducible k-points. The sums over the Fermi surface are at 300 K, without spin–orbit coupling. The plasma frequency is Drude's, unscreened. All electrons are taken to have one mean free path λ, which isn't calculated. Correlations that make electrons heavier are left out.", "These are the figures of the magnetic order that is given, and can change much with that order.", "The remaining notes are on the crystal's structure and ground state.", "r²SCAN can give a metal moments that are too large, or that the real one lacks, and can choose the wrong order."], "caution": "The crystal's structure or ground state is in some doubt; see the notes after the results.", "values": {"plasma_frequency_eV": 3.99, "rms_fermi_velocity_1e5_m_per_s": 4.15, "resistivity_times_mean_free_path_1e-16_ohm_m2": 13.6, "lowest_plasma_frequency_eV": 3.01, "highest_plasma_frequency_eV": 4.4, "resistivity_times_mean_free_path_along_best_axis_1e-16_ohm_m2": 11.4, "resistivity_times_mean_free_path_along_worst_axis_1e-16_ohm_m2": 22.1}, "structure": {"cell": {"a": 2.816, "c": 19.486}, "sites": [["Ti", "1a", 0, 0, 0], ["Ti", "2g", 0, 0, 0.1991], ["Ti", "2g", 0, 0, 0.3973], ["Pt", "2h", 0.5, 0.5, 0.0992], ["Pt", "2h", 0.5, 0.5, 0.2985], ["Ga", "1d", 0.5, 0.5, 0.5]], "relaxed_in": "r²SCAN", "starting_structure": "a calculated one from the Alexandria database"}, "ground_state": {"method": "r²SCAN", "program": "dft", "energy_above_hull_meV_per_atom": 26, "magnetic_order": "antiferromagnetic", "kind_of_order_is_decided_in_this_method": false}, "notes_on_the_results": {"notes": ["The plasma frequency is 4.40 eV in the ab plane and 3.01 along c, with a root mean square of 3.99. On their own k-mesh, these sums have 0.55 states per eV and atom at the Fermi level.", "The resistivity times λ is 11.4 × 10⁻¹⁶ Ω m² in the ab plane and 22.1 along c, with a harmonic mean of 13.6.", "The remaining notes are on the crystal's structure and ground state.", "The magnetic order is undecided, since the lowest states are too close to rank with confidence."]}, "run_times": {"this_property": ["r²SCAN single point with band energies, 18 runs (20 atoms, 338 k-points, spin-polarised): from 49 s (bands at 45 k-points) to 2.0 min (bands at 234 k-points) on 16 vCPUs (AMD EPYC), summing to 25 min.", "BoltzTraP2, band interpolation and Boltzmann transport, 5 runs (20 atoms, 44 bands): from 11 s (45 irreducible k-points) to 33 s (1,300 irreducible k-points) on 4 vCPUs (AMD EPYC), summing to 87 s.", "Together these used 6.7 vCPU-hours."]}}